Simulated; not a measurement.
{"formula": "PuZn3As3", "space_group": "R-3", "property": "electric field gradients and quadrupole couplings", "method": {"name": "r²SCAN", "program": "dft", "known_error": "In our tests on 74 crystals, none a known magnet or with a U, 83 quadrupole couplings lay typically 10% from the measured ones, but small ones can be far off, and in four salts with nearly degenerate d orbitals Fe's Mössbauer splittings were mostly 1.6 to 3 times too large."}, "notes": ["The gradients are for atoms at rest. Vzz is the tensor's principal value of largest size. A coupling is the size of eQVzz/h, for the isotope's tabulated quadrupole moment Q (Stone, IAEA, INDC(NDS)-0833, 2021).", "Spin–orbit coupling is left out, which can move the gradients at and beside Pu. In our tests it moved some heavy elements' by next to nothing, and Bi's in Bi₂Se₃ by over half.", "The remaining notes are on the crystal's structure and ground state.", "A partly filled 5f shell has several states in r²SCAN, and a calculation can end in one that is up to 0.1 eV per atom above the lowest, with another gap and another ranking of the magnetic orders.", "The ground state's band edges weren't searched for again with spin–orbit coupling, so its gap with that may be too wide. The ground state's two gaps alone don't show whether spin–orbit coupling has inverted the bands.", "r²SCAN can choose the wrong magnetic order, or give one to a crystal that really has none."], "caution": "The crystal's structure or ground state is in some doubt; see the notes after the results.", "structure": {"cell": {"a": 7.161, "c": 20.614}, "sites": [["Pu", "6c", 0, 0, 0.1663], ["Zn", "18f", 0.002, 0.3361, 0.6219], ["As", "18f", 0.0012, 0.3318, 0.415]], "relaxed_in": "r²SCAN", "starting_structure": "a calculated one from the Alexandria database"}, "values": {"sites": {"Pu": {"Vzz_1e21_V_per_m2": null}, "Zn": {"Vzz_1e21_V_per_m2": 1.51, "asymmetry": 0.43, "isotope": "67Zn", "quadrupole_coupling_size_MHz": 4.45, "highest_NQR_line_MHz": 1.29}, "As": {"Vzz_1e21_V_per_m2": 4.63, "asymmetry": 0.68, "isotope": "75As", "quadrupole_coupling_size_MHz": 34.8, "highest_NQR_line_MHz": 18.7}}}, "ground_state": {"method": "r²SCAN", "program": "dft", "energy_above_hull_meV_per_atom": 0, "magnetic_order": "antiferromagnetic"}, "notes_on_the_results": {"notes": ["In 10²¹ V/m², Vzz comes out as +6.36 (asymmetry 0.48) at Pu. That isn't given as a value, since the f shell may be partly filled, and this calculation can't be relied on for which of its orbitals are filled.", "By Löwdin's projections, As's p orbital along the axis of Vzz holds 1.41 electrons, and the two across it 1.46 each on average. These counts move charge from anions to cations, so they compare only between sites with like neighbours, and to about 0.03 electron. In our tests an imbalance of under 0.2 electron followed the gradient poorly.", "The gradients are those of the magnetic state, whose order, uneven filling of the orbitals or slight distortion can give a site a gradient or an asymmetry that the structure's symmetry forbids. Where it makes a site's atoms differ, the largest is given. Vzz runs from +4.19 to +4.63 at As and from +1.42 to +1.51 at Zn. An NQR line leaves out the hyperfine field of that order, which would split it.", "The remaining notes are on the crystal's structure and ground state.", "The ground state's moments on plutonium are the spins alone, without the orbital moments that spin–orbit coupling brings. The real moments on plutonium, and their order, may be quite different, or they may vanish.", "In its magnetic order, a distortion strains the crystal by up to 0.3% and shifts atoms by up to 0.03 Å, which is averaged out in the structure that is given.", "In r²SCAN, a gap as narrow as this crystal's is often half the real one, or less."]}, "run_times": {"this_property": ["r²SCAN single point with electric field gradients (28 atoms, 80 k-points, spin-polarised): 4.6 min on 16 vCPUs (Intel Xeon).", "r²SCAN single point (28 atoms, 80 k-points, spin-polarised): 7.1 min on 16 vCPUs (Intel Xeon).", "Together these used 3.1 vCPU-hours."]}}